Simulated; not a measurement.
{"formula": "C14H9BrN4O", "space_group": "C2/m", "property": "Bader charges", "method": {"name": "r²SCAN+rVV10, with Bader's analysis of the density", "program": "our DFT code", "known_error": "In our tests on over 100 crystals, our DFT code's and VASP's mean charges of an element differed by 0.01 e in the median, and by about 0.3 e at most, in perchlorates, where our DFT code's match a calculation with all the electrons."}, "notes": ["Sites are numbered by element in the order of the structure's list, and are given only where an element's atoms differ by 0.05 e or more.", "A Bader charge is not an oxidation state: in a salt it's usually smaller, and in an alloy it also counts how the atoms share the space.", "Our own script averages the atoms' charges, and gives any maximum of the density on a bond between two like atoms of a non-metal or metalloid to those atoms.", "The remaining notes are on the crystal's structure and ground state.", "In a crystal of molecules, the gap in r²SCAN+rVV10 was typically 35 to 45% narrower than by G₀W₀ in our tests."], "values": {"mean_charges_e": {"C": 0.33, "H": 0.09, "O": -1.2, "N": -1.04, "Br": -0.01}, "charges_of_unlike_sites_e": {"C1": -0.04, "C2": -0.04, "C3": -0.04, "C4": -0.04, "C5": -0.02, "C6": -0.05, "C7": 0.55, "C8": 0.63, "C9": 1.62, "C10": -0.09, "C11": 0.01, "C12": 0.43, "C13": 1.03, "C14": 0.64, "H1": 0.04, "H2": 0.1, "H3": 0.06, "H4": 0.04, "H5": 0.08, "H6": 0.12, "H7": 0.13, "H8": 0.07, "H9": 0.12, "N1": -0.69, "N2": -1.25, "N3": -0.94, "N4": -1.28}, "mean_basin_volumes_Å3": {"C": 9.5, "H": 6.5, "O": 18.6, "N": 13.0, "Br": 38.4}}, "structure": {"cell": {"a": 15.066, "b": 6.282, "c": 13.146, "beta": 89.42}, "sites": [["C", "4i", 0.0006, 0, 0.1763], ["C", "4i", 0.0123, 0, 0.7184], ["C", "4i", 0.0722, 0, 0.8872], ["C", "4i", 0.0979, 0, 0.6781], ["C", "4i", 0.1591, 0, 0.8473], ["C", "4i", 0.1711, 0, 0.7418], ["C", "4i", 0.2338, 0, 0.9176], ["C", "4i", 0.2415, 0, 0.3259], ["C", "4i", 0.3037, 0, 0.1703], ["C", "4i", 0.3253, 0, 0.3681], ["C", "4i", 0.3287, 0, 0.9002], ["C", "4i", 0.364, 0, 0.9968], ["C", "4i", 0.3897, 0, 0.8142], ["C", "4i", 0.3982, 0, 0.3021], ["H", "4i", 0.0443, 0, 0.3316], ["H", "4i", 0.0677, 0, 0.1453], ["H", "4i", 0.0637, 0, 0.9691], ["H", "4i", 0.1084, 0, 0.5963], ["H", "4i", 0.1825, 0, 0.3739], ["H", "4i", 0.2377, 0, 0.7103], ["H", "4i", 0.4315, 0, 0.0227], ["H", "4i", 0.4599, 0, 0.8381], ["H", "4i", 0.4659, 0, 0.3297], ["O", "4i", 0.3727, 0, 0.7236], ["N", "4i", 0.2161, 0, 0.0169], ["N", "4i", 0.2297, 0, 0.2253], ["N", "4i", 0.2958, 0, 0.0635], ["N", "4i", 0.3871, 0, 0.2023], ["Br", "4i", 0.3418, 0, 0.5096]], "relaxed_in": "r²SCAN+rVV10", "starting_structure": "a measured one from the Crystallography Open Database"}, "ground_state": {"method": "r²SCAN+rVV10", "program": "our DFT code", "energy_above_hull_meV_per_atom": 325, "magnetic_order": "none"}, "notes_on_the_results": {"notes": ["The basins leave out 3% of the cell, where the density is under 0.001 electrons per bohr³."]}, "run_times": {"this_property": ["Our DFT code, r²SCAN+rVV10 single point with Bader charges (58 atoms, 72 k-points): 33 s on 16 vCPUs (AMD EPYC)."]}}